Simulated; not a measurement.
{"material": "Er on AlSb(110)", "family": "semiconductors under one contact", "design": {"semiconductor": "AlSb", "face": "(110)", "contact": "Er"}, "name": "Er on AlSb(110)", "semiconductor": "AlSb", "semiconductor_face": "(110)", "contact": "Er", "contact_structure": "hcp", "contact_space_group": "P6_3/mmc", "spin": "none, so any magnetic order is left out", "terminating_element": null, "segregated_element": null, "method": "Periodic cells of alternating semiconductor and contact, each with two interfaces and its own orientation of the contact, which takes the strain. The learned potential PET-MAD chose each cell's endings and arrangement. Our DFT code then relaxed all but the semiconductor's middle in r²SCAN (PAW, 480 eV). A barrier joins r²SCAN's Fermi level to the bulk's HSE06 band edges through the electrostatic potential in that middle, with spin–orbit coupling in the valence edge. It and the interface energy are means of the cell's two interfaces. The interface energy is against the bulk semiconductor and the strained contact, whose strain energy is the learned potential's, at the chemical potentials given, which are in the middle of any range that is left free, and against the pure element for any added atoms. That with no reservoir has each cell at the potentials that favour it least, of those that the two crystals allow. A relaxation has settled once its forces are under 0.12 eV/Å and the next step promises under 0.03 eV, or once they are under 0.35 eV/Å and two steps have gained under 0.03 eV.", "check_against_measurements": {"summary": "The calculated electron barriers were compared with 84 published values, for cleanly laid metals and a few silicides on 16 semiconductors, and their difference between two semiconductors under one contact was 0.42 eV off (root mean square), or 0.38 eV without two partly finished cases. Diamond, SiC, GaN and ZnO were then set aside, as their barriers had been 0.6 to 1.2 eV off in separate checks of changing the contact, and on the other eleven it was 0.30 eV off, against 0.58 eV for predicting none, with barriers that were 0.16 eV too low on average, and nearly 0.4 eV on ZnS, ZnTe and CdTe. The difference between two contacts on one III–V crystal was worse than predicting none, and so was that between two nitrides or other such compounds on Si or Ge. On Ge, counting a later comparison, six of the seven contacts that were calculated under 0.35 eV measure 0.49 to 0.60. The ordered alloys, InAs, GaSb, AlSb, AlP, BP, BAs, BeTe, CdSe, the polar faces of CdS, compound contacts on any of these but Si and Ge, hole barriers, interface energies and the effect of changing the face are unchecked.", "properties": {"electron barrier": {"bar": "missed, with an error in a change of 0.42 eV, against a bar of 0.40 and 1.50 for predicting no change, once two partly finished cases are counted", "least_change_taken_as_resolved": "0.45 eV"}}, "failed": {"a barrier's change between two contacts on one III–V crystal": "an error in a change of 0.22 eV, against a bar of 0.40 and 0.17 for predicting no change", "a barrier's change between two nitrides or other such compounds on Si or Ge": "an error in a change of 0.36 eV, against a bar of 0.40 and 0.26 for predicting no change"}}, "known_limit": "Where our DFT code holds a lanthanide's 4f shell in the core, it uses pslibrary's PAW files with an added f projector. That projector was set by agreement with VASP, so a repeat in VASP isn't wholly independent.", "notes": ["the 4f electrons of Er are held in the core, as for a trivalent atom", "every interface is clean and at 0 K; the search lets the outer 3 to 4 Å of each crystal mix, which for a reactive metal can take up most or all of the contact, as that may be only 11 Å thick", "the search is short and can miss the lowest arrangement, and the barriers have no image lowering or band bending", "the k-mesh is shifted to leave out the zone's centre, so states at a band's very edge aren't sampled; a negative barrier means that the Fermi level lies in the band, and its size is rough", "VASP supplied the band edges' small steps from the k-mesh to the true extrema, and the spin–orbit shift", "the learned potential was given Y in place of Er"], "caution": "Some of these results are doubtful; see the notes after them.", "electron_barrier_eV": 0.71, "hole_barrier_eV": 0.86, "hse06_band_gap_eV": 1.57, "interface_energy_J_per_m2": -1.46, "interface_energy_with_no_reservoir_J_per_m2": -1.38, "values_are": "means over the cells", "cells_without_a_result": 0, "barrier_standard_error_eV": 0.1, "barrier_standard_error_is": "from the 0.14 eV by which such a contact's cells usually scatter", "chemical_potentials_against_the_elements_eV": {"Al": -0.27, "Sb": -0.27, "Er": 0.0}, "cells": [{"contact_face": "(10-10)", "contact_strains_percent": [5.6, -3.2], "area_angstrom2": 81.0, "formula": "Al38Er33Sb41", "electron_barrier_eV": 0.8, "hole_barrier_eV": 0.77, "interface_energy_J_per_m2": -1.49, "depth_of_the_deepest_atom_whose_bonding_differs_from_the_bulks_angstrom": 4.3, "k_mesh": [4, 4, 1], "largest_force_eV_per_angstrom": 0.047, "relaxation_settled": true, "thickest_mixed_layer_angstrom": 6.1, "contact_atoms": 33, "contact_atoms_over_3.6_angstrom_from_the_semiconductors": 5, "structure_from_the_learned_potential": {"lattice_angstrom": [[4.37, 6.18, 0.0], [-8.74, 6.18, 0.0], [0.631, 3.687, 39.995]], "species": ["Er", "Er", "Er", "Er", "Er", "Er", "Er", "Er", "Sb", "Sb", "Al", "Al", "Sb", "Al", "Er", "Sb", "Er", "Er", "Er", "Er", "Al", "Sb", "Sb", "Al", "Al", "Sb", "Sb", "Sb", "Al", "Al", "Sb", "Al", "Al", "Al", "Sb", "Sb", "Al", "Sb", "Al", "Al", "Al", "Sb", "Sb", "Sb", "Al", "Al", "Al", "Sb", "Sb", "Sb", "Al", "Al", "Al", "Sb", "Sb", "Sb", "Al", "Al", "Al", "Sb", "Sb", "Sb", "Al", "Al", "Al", "Sb", "Sb", "Sb", "Al", "Al", "Al", "Sb", "Sb", "Sb", "Al", "Sb", "Al", "Sb", "Sb", "Al", "Sb", "Sb", "Al", "Er", "Al", "Er", "Er", "Er", "Al", "Sb", "Er", "Al", "Sb", "Er", "Sb", "Al", "Er", "Er", "Sb", "Sb", "Er", "Er", "Er", "Er", "Er", "Er", "Er", "Er", "Er", "Er", "Er", "Er"], "cartesian_positions_angstrom": [[-1.07, 7.463, -19.206], [-5.183, 10.527, -18.853], [-7.46, 7.544, -18.669], [-3.193, 4.255, -18.71], [2.376, 7.396, -18.258], [-4.241, 7.417, -17.641], [0.03, 4.685, -17.551], [-1.816, 10.235, -17.118], [-4.229, 12.061, -16.379], [-6.39, 9.319, -16.295], [0.128, 7.827, -16.468], [-3.497, 5.262, -15.674], [-1.924, 3.054, -15.683], [-2.177, 7.532, -15.458], [1.954, 6.033, -14.665], [-5.984, 5.552, -14.308], [0.662, 1.836, -14.253], [-4.162, 9.674, -14.128], [-0.163, 9.177, -13.594], [-1.302, 5.02, -13.165], [1.598, 4.198, -12.401], [-1.959, 1.991, -12.238], [-2.427, 7.787, -12.171], [3.921, 5.884, -12.192], [-4.487, 6.088, -12.088], [-6.545, 7.794, -11.681], [-0.024, 4.761, -10.007], [-4.386, 4.516, -9.894], [-2.28, 9.208, -9.86], [-2.101, 3.062, -9.803], [-4.379, 10.892, -9.793], [2.15, 3.21, -9.58], [0.002, 6.18, -7.692], [-4.366, 6.129, -7.683], [-2.199, 7.7, -7.663], [2.193, 7.715, -7.637], [0.014, 0.03, -7.6], [-6.533, 7.691, -7.567], [-2.185, 9.27, -5.463], [-6.555, 9.27, -5.463], [-2.185, 3.09, -5.463], [-4.37, 4.635, -5.463], [-4.37, 10.816, -5.463], [0.0, 4.635, -5.463], [-4.37, 6.18, -3.278], [-4.37, 12.361, -3.278], [0.0, 6.18, -3.278], [-2.185, 7.725, -3.278], [-6.555, 7.725, -3.278], [2.185, 7.725, -3.278], [-2.185, 9.27, -1.092], [-6.555, 9.27, -1.092], [-2.185, 3.09, -1.092], [-4.37, 4.635, -1.092], [-4.37, 10.816, -1.092], [0.0, 4.635, -1.092], [-4.37, 6.18, 1.092], [-8.74, 6.18, 1.092], [0.0, 6.18, 1.092], [-2.185, 7.725, 1.092], [-6.555, 7.725, 1.092], [2.185, 7.725, 1.092], [-2.185, 9.27, 3.278], [-6.555, 9.27, 3.278], [-2.185, 3.09, 3.278], [-4.37, 4.635, 3.278], [-4.37, 10.816, 3.278], [0.0, 4.635, 3.278], [-4.37, 6.18, 5.463], [-8.74, 6.18, 5.463], [0.0, 6.18, 5.463], [-2.185, 7.725, 5.463], [-6.555, 7.725, 5.463], [2.185, 7.725, 5.463], [-2.218, 9.487, 7.365], [-4.305, 4.674, 7.695], [-2.096, 3.029, 7.677], [0.004, 4.663, 7.741], [-4.369, 10.958, 7.73], [-6.561, 9.24, 7.814], [-2.249, 7.922, 9.438], [2.061, 7.084, 9.379], [-4.409, 6.401, 9.898], [-7.572, 6.828, 9.91], [1.291, 3.631, 10.461], [-4.196, 3.231, 10.527], [-4.618, 9.383, 10.442], [-0.715, 5.753, 10.618], [-1.085, 2.681, 10.925], [-3.179, 5.53, 12.361], [2.456, 6.107, 12.347], [-5.462, 7.178, 12.468], [-3.209, 11.346, 12.546], [0.783, 2.44, 13.272], [-0.149, 7.682, 13.11], [-2.196, 3.051, 13.258], [-2.981, 8.215, 14.025], [-4.831, 4.724, 14.675], [1.864, 4.837, 15.186], [-0.154, 1.879, 16.203], [-1.228, 5.054, 15.287], [-3.895, 11.358, 15.584], [-5.762, 8.178, 15.993], [1.175, 7.828, 15.828], [0.788, 3.799, 18.255], [-3.52, 6.353, 17.723], [2.957, 6.267, 18.323], [-1.637, 9.562, 17.64], [-2.511, 3.303, 18.846], [-6.939, 6.586, 18.816], [-0.296, 6.814, 19.102], [-4.716, 9.366, 19.286]]}, "structure_relaxed_in_r2scan": {"lattice_angstrom": [[4.37, 6.18, 0.0], [-8.74, 6.18, 0.0], [0.534, 3.677, 39.555]], "species": ["Er", "Er", "Er", "Er", "Er", "Er", "Er", "Er", "Sb", "Sb", "Al", "Al", "Sb", "Al", "Er", "Sb", "Er", "Er", "Er", "Er", "Al", "Sb", "Sb", "Al", "Al", "Sb", "Sb", "Sb", "Al", "Al", "Sb", "Al", "Al", "Al", "Sb", "Sb", "Al", "Sb", "Al", "Al", "Al", "Sb", "Sb", "Sb", "Al", "Al", "Al", "Sb", "Sb", "Sb", "Al", "Al", "Al", "Sb", "Sb", "Sb", "Al", "Al", "Al", "Sb", "Sb", "Sb", "Al", "Al", "Al", "Sb", "Sb", "Sb", "Al", "Al", "Al", "Sb", "Sb", "Sb", "Al", "Sb", "Al", "Sb", "Sb", "Al", "Sb", "Sb", "Al", "Er", "Al", "Er", "Er", "Er", "Al", "Sb", "Er", "Al", "Sb", "Er", "Sb", "Al", "Er", "Er", "Sb", "Sb", "Er", "Er", "Er", "Er", "Er", "Er", "Er", "Er", "Er", "Er", "Er", "Er"], "cartesian_positions_angstrom": [[-1.031, 7.461, -19.103], [-5.165, 10.473, -18.653], [-7.493, 7.604, -18.533], [-3.164, 4.24, -18.545], [2.366, 7.353, -18.259], [-4.242, 7.386, -17.569], [0.066, 4.728, -17.501], [-1.816, 10.261, -17.096], [-4.262, 12.079, -16.331], [-6.413, 9.286, -16.16], [0.164, 7.859, -16.427], [-3.513, 5.244, -15.552], [-1.853, 3.046, -15.709], [-2.154, 7.506, -15.454], [1.971, 6.044, -14.647], [-6.096, 5.476, -14.255], [0.595, 1.78, -14.228], [-4.168, 9.691, -14.148], [-0.161, 9.193, -13.644], [-1.338, 4.986, -13.125], [1.603, 4.164, -12.425], [-2.003, 1.959, -12.252], [-2.42, 7.801, -12.218], [3.941, 5.859, -12.213], [-4.453, 6.042, -12.155], [-6.591, 7.748, -11.687], [-0.032, 4.768, -10.01], [-4.371, 4.533, -9.889], [-2.258, 9.212, -9.902], [-2.097, 3.053, -9.82], [-4.378, 10.875, -9.807], [2.142, 3.207, -9.615], [-0.009, 6.179, -7.703], [-4.374, 6.139, -7.691], [-2.205, 7.714, -7.672], [2.183, 7.714, -7.634], [0.009, 0.026, -7.62], [-6.544, 7.708, -7.574], [-2.185, 9.27, -5.463], [-6.555, 9.27, -5.463], [-2.185, 3.09, -5.463], [-4.37, 4.635, -5.463], [-4.37, 10.816, -5.463], [0.0, 4.635, -5.463], [-4.37, 6.18, -3.278], [-4.37, 12.361, -3.278], [0.0, 6.18, -3.278], [-2.185, 7.725, -3.278], [-6.555, 7.725, -3.278], [2.185, 7.725, -3.278], [-2.185, 9.27, -1.092], [-6.555, 9.27, -1.092], [-2.185, 3.09, -1.092], [-4.37, 4.635, -1.092], [-4.37, 10.816, -1.092], [0.0, 4.635, -1.092], [-4.37, 6.18, 1.092], [-8.74, 6.18, 1.092], [0.0, 6.18, 1.092], [-2.185, 7.725, 1.092], [-6.555, 7.725, 1.092], [2.185, 7.725, 1.092], [-2.185, 9.27, 3.278], [-6.555, 9.27, 3.278], [-2.185, 3.09, 3.278], [-4.37, 4.635, 3.278], [-4.37, 10.816, 3.278], [0.0, 4.635, 3.278], [-4.37, 6.18, 5.463], [-8.74, 6.18, 5.463], [0.0, 6.18, 5.463], [-2.185, 7.725, 5.463], [-6.555, 7.725, 5.463], [2.185, 7.725, 5.463], [-2.19, 9.468, 7.412], [-4.26, 4.658, 7.695], [-2.054, 2.99, 7.724], [0.059, 4.634, 7.742], [-4.315, 10.982, 7.775], [-6.465, 9.175, 7.876], [-2.267, 7.962, 9.512], [2.077, 7.054, 9.414], [-4.525, 6.473, 9.784], [-7.64, 6.913, 9.96], [1.281, 3.71, 10.496], [-4.125, 3.203, 10.494], [-4.638, 9.391, 10.529], [-0.733, 5.777, 10.596], [-1.088, 2.718, 10.941], [-3.219, 5.551, 12.283], [2.422, 6.17, 12.375], [-5.479, 7.17, 12.463], [-3.268, 11.418, 12.519], [0.825, 2.538, 13.215], [-0.186, 7.693, 13.04], [-2.242, 3.087, 13.221], [-2.969, 8.154, 14.112], [-4.858, 4.677, 14.582], [1.786, 4.848, 15.184], [-0.178, 1.75, 16.015], [-1.288, 5.081, 15.241], [-3.955, 11.206, 15.496], [-5.844, 8.13, 15.89], [1.14, 7.842, 15.733], [0.673, 3.728, 18.093], [-3.573, 6.347, 17.573], [2.913, 6.246, 18.17], [-1.72, 9.575, 17.499], [-2.608, 3.228, 18.644], [-6.98, 6.601, 18.693], [-0.391, 6.794, 18.804], [-4.792, 9.354, 19.071]]}}, {"contact_face": "(0001)", "contact_strains_percent": [-0.4, -2.4], "area_angstrom2": 108.0, "formula": "Al49Er60Sb53", "electron_barrier_eV": 0.61, "hole_barrier_eV": 0.96, "interface_energy_J_per_m2": -1.42, "rough_electron_barriers_at_the_semiconductors_upper_and_lower_faces_from_the_field_in_its_middle_eV": [0.76, 0.46], "depth_of_the_deepest_atom_whose_bonding_differs_from_the_bulks_angstrom": 4.6, "k_mesh": [4, 2, 1], "largest_force_eV_per_angstrom": 0.067, "relaxation_settled": true, "thickest_mixed_layer_angstrom": 5.1, "contact_atoms": 60, "contact_atoms_over_3.6_angstrom_from_the_semiconductors": 20, "structure_from_the_learned_potential": {"lattice_angstrom": [[0.0, 6.18, 0.0], [-17.48, 0.0, 0.0], [2.145, -2.767, 43.898]], "species": ["Er", "Er", "Er", "Er", "Er", "Er", "Er", "Er", "Er", "Er", "Al", "Sb", "Sb", "Sb", "Sb", "Er", "Er", "Er", "Er", "Er", "Er", "Al", "Sb", "Er", "Er", "Er", "Al", "Sb", "Al", "Al", "Sb", "Sb", "Al", "Er", "Sb", "Al", "Al", "Sb", "Al", "Sb", "Al", "Sb", "Sb", "Al", "Al", "Sb", "Sb", "Sb", "Al", "Al", "Al", "Al", "Al", "Al", "Sb", "Sb", "Sb", "Sb", "Al", "Al", "Al", "Al", "Sb", "Sb", "Sb", "Sb", "Al", "Al", "Al", "Al", "Sb", "Sb", "Sb", "Sb", "Al", "Al", "Al", "Al", "Sb", "Sb", "Sb", "Sb", "Al", "Al", "Al", "Al", "Sb", "Sb", "Sb", "Sb", "Al", "Al", "Al", "Al", "Sb", "Sb", "Sb", "Sb", "Al", "Sb", "Al", "Al", "Al", "Sb", "Sb", "Sb", "Al", "Sb", "Sb", "Sb", "Er", "Al", "Sb", "Al", "Er", "Sb", "Er", "Al", "Al", "Er", "Er", "Er", "Er", "Er", "Sb", "Er", "Er", "Sb", "Al", "Sb", "Sb", "Al", "Er", "Er", "Er", "Er", "Er", "Er", "Er", "Er", "Er", "Er", "Er", "Er", "Er", "Er", "Er", "Er", "Er", "Er", "Er", "Er", "Er", "Er", "Er", "Er", "Er", "Er", "Er", "Er", "Er", "Er"], "cartesian_positions_angstrom": [[-2.848, 5.611, -18.476], [-6.265, 5.802, -18.321], [-0.857, 2.55, -18.22], [-12.98, 5.276, -18.175], [-9.593, 5.554, -18.312], [-4.31, 2.499, -18.197], [-14.982, 2.491, -18.03], [-11.552, 2.185, -18.137], [-16.799, 5.645, -17.905], [-7.888, 2.61, -17.404], [-1.965, 0.929, -15.985], [-5.388, 4.216, -15.819], [-13.955, 0.641, -15.749], [-10.4, 3.801, -15.781], [-16.656, 3.692, -15.518], [-2.242, 4.151, -15.5], [-7.906, 5.835, -15.181], [-4.748, 1.196, -14.916], [-11.09, 0.526, -14.815], [-13.595, 3.649, -14.601], [-16.76, 0.701, -14.364], [-2.445, 6.102, -13.208], [-2.774, 2.825, -12.948], [-9.295, 3.315, -12.927], [-5.485, 4.543, -12.709], [-17.322, 3.842, -12.482], [-9.147, 0.104, -12.412], [-6.65, 1.469, -12.376], [-14.564, 5.416, -12.302], [-11.899, 5.04, -12.282], [-14.873, 1.979, -12.126], [-11.717, 1.701, -12.046], [-0.734, 0.923, -11.485], [-3.998, 1.24, -10.7], [-8.753, 4.71, -10.059], [-6.591, 3.064, -9.969], [-1.679, 2.909, -9.903], [-4.184, 4.438, -9.861], [-11.016, 3.149, -9.873], [-13.13, 4.814, -9.787], [-15.258, 3.212, -9.796], [-17.401, 4.914, -9.702], [-6.56, 1.506, -7.754], [-8.758, 6.13, -7.71], [-4.395, 6.053, -7.673], [-10.876, 1.587, -7.687], [-15.289, 1.608, -7.656], [-2.225, 1.52, -7.634], [-13.084, 0.102, -7.582], [0.005, 0.113, -7.482], [-10.925, 3.09, -5.463], [-6.555, 3.09, -5.463], [-2.185, 3.09, -5.463], [-15.295, 3.09, -5.463], [-13.11, 4.635, -5.463], [-8.74, 4.635, -5.463], [-4.37, 4.635, -5.463], [0.0, 4.635, -5.463], [-8.74, 0.0, -3.278], [-4.37, 0.0, -3.278], [0.0, 0.0, -3.278], [-13.11, 0.0, -3.278], [-10.925, 1.545, -3.278], [-6.555, 1.545, -3.278], [-2.185, 1.545, -3.278], [-15.295, 1.545, -3.278], [-6.555, 3.09, -1.092], [-2.185, 3.09, -1.092], [-15.295, 3.09, -1.092], [-10.925, 3.09, -1.092], [-8.74, 4.635, -1.092], [-4.37, 4.635, -1.092], [0.0, 4.635, -1.092], [-13.11, 4.635, -1.092], [-4.37, 0.0, 1.092], [0.0, 0.0, 1.092], [-13.11, 0.0, 1.092], [-8.74, 0.0, 1.092], [-6.555, 1.545, 1.092], [-2.185, 1.545, 1.092], [-15.295, 1.545, 1.092], [-10.925, 1.545, 1.092], [-2.185, 3.09, 3.278], [-15.295, 3.09, 3.278], [-10.925, 3.09, 3.278], [-6.555, 3.09, 3.278], [-4.37, 4.635, 3.278], [0.0, 4.635, 3.278], [-13.11, 4.635, 3.278], [-8.74, 4.635, 3.278], [0.0, 0.0, 5.463], [-13.11, 0.0, 5.463], [-8.74, 0.0, 5.463], [-4.37, 0.0, 5.463], [-2.185, 1.545, 5.463], [-15.295, 1.545, 5.463], [-10.925, 1.545, 5.463], [-6.555, 1.545, 5.463], [-15.119, 3.265, 7.355], [-0.035, 4.568, 7.531], [-10.918, 3.159, 7.606], [-2.307, 3.094, 7.612], [-6.535, 3.031, 7.756], [-4.407, 4.748, 7.777], [-13.019, 4.818, 7.807], [-8.68, 4.715, 7.86], [-0.482, 0.424, 9.15], [-15.533, 1.554, 9.361], [-11.194, 1.4, 9.602], [-2.543, 1.902, 9.961], [-15.048, 4.626, 10.17], [-3.063, 5.431, 10.276], [-6.653, 1.757, 10.263], [-8.982, 6.051, 10.402], [-5.997, 4.914, 10.665], [-0.379, 5.016, 11.394], [-9.335, 3.018, 11.388], [-12.51, 2.846, 11.63], [-14.54, 1.004, 11.78], [-0.031, 2.013, 11.822], [-11.893, 5.813, 11.946], [-5.49, 2.071, 13.239], [-2.642, 4.928, 13.384], [-8.54, 5.509, 13.513], [-5.563, 5.231, 13.872], [-16.379, 5.718, 14.002], [-14.161, 2.66, 14.144], [-2.276, 1.803, 14.163], [-11.103, 3.782, 14.205], [-8.444, 2.373, 14.312], [-13.427, 5.726, 14.64], [-17.155, 2.762, 14.762], [-10.978, 0.913, 15.837], [-4.006, 0.624, 16.546], [-5.867, 3.696, 16.612], [-7.441, 0.676, 16.691], [-2.1, 3.713, 16.795], [-0.576, 0.72, 16.906], [-9.339, 3.994, 16.903], [-12.644, 3.907, 17.095], [-14.561, 0.842, 17.157], [-16.1, 3.934, 17.199], [-4.073, 4.842, 19.594], [-2.369, 1.732, 19.714], [-7.502, 4.818, 19.7], [-5.807, 1.726, 19.676], [-11.008, 4.903, 19.886], [-9.322, 1.718, 19.536], [-14.47, 4.876, 20.038], [-12.733, 1.823, 19.914], [-0.562, 4.857, 19.834], [-16.311, 1.77, 19.947], [-4.118, 0.708, 22.862], [-2.347, 3.816, 22.597], [-7.562, 0.644, 22.798], [-5.82, 3.797, 22.583], [-11.01, 0.651, 22.765], [-9.287, 3.698, 22.664], [-14.49, 0.81, 22.871], [-12.738, 3.809, 22.948], [-0.58, 0.712, 22.713], [-16.264, 3.854, 22.804]]}, "structure_relaxed_in_r2scan": {"lattice_angstrom": [[0.0, 6.18, 0.0], [-17.48, 0.0, 0.0], [2.165, -2.804, 43.363]], "species": ["Er", "Er", "Er", "Er", "Er", "Er", "Er", "Er", "Er", "Er", "Al", "Sb", "Sb", "Sb", "Sb", "Er", "Er", "Er", "Er", "Er", "Er", "Al", "Sb", "Er", "Er", "Er", "Al", "Sb", "Al", "Al", "Sb", "Sb", "Al", "Er", "Sb", "Al", "Al", "Sb", "Al", "Sb", "Al", "Sb", "Sb", "Al", "Al", "Sb", "Sb", "Sb", "Al", "Al", "Al", "Al", "Al", "Al", "Sb", "Sb", "Sb", "Sb", "Al", "Al", "Al", "Al", "Sb", "Sb", "Sb", "Sb", "Al", "Al", "Al", "Al", "Sb", "Sb", "Sb", "Sb", "Al", "Al", "Al", "Al", "Sb", "Sb", "Sb", "Sb", "Al", "Al", "Al", "Al", "Sb", "Sb", "Sb", "Sb", "Al", "Al", "Al", "Al", "Sb", "Sb", "Sb", "Sb", "Al", "Sb", "Al", "Al", "Al", "Sb", "Sb", "Sb", "Al", "Sb", "Sb", "Sb", "Er", "Al", "Sb", "Al", "Er", "Sb", "Er", "Al", "Al", "Er", "Er", "Er", "Er", "Er", "Sb", "Er", "Er", "Sb", "Al", "Sb", "Sb", "Al", "Er", "Er", "Er", "Er", "Er", "Er", "Er", "Er", "Er", "Er", "Er", "Er", "Er", "Er", "Er", "Er", "Er", "Er", "Er", "Er", "Er", "Er", "Er", "Er", "Er", "Er", "Er", "Er", "Er", "Er"], "cartesian_positions_angstrom": [[-2.883, 5.624, -18.326], [-6.289, 5.706, -18.225], [-0.905, 2.561, -18.075], [-13.038, 5.263, -18.046], [-9.672, 5.504, -18.238], [-4.411, 2.454, -18.127], [-14.993, 2.431, -17.924], [-11.56, 2.149, -18.099], [-16.826, 5.618, -17.873], [-7.953, 2.573, -17.466], [-2.047, 0.96, -15.879], [-5.444, 4.152, -15.752], [-13.952, 0.647, -15.625], [-10.5, 3.808, -15.743], [-16.712, 3.707, -15.509], [-2.304, 4.189, -15.491], [-7.943, 5.789, -15.3], [-4.827, 1.174, -14.907], [-11.054, 0.56, -14.769], [-13.639, 3.65, -14.596], [-16.78, 0.766, -14.374], [-2.566, 6.088, -13.195], [-2.815, 2.841, -12.978], [-9.248, 3.263, -12.995], [-5.56, 4.571, -12.703], [-17.381, 3.852, -12.502], [-9.051, 0.027, -12.517], [-6.678, 1.484, -12.426], [-14.568, 5.485, -12.411], [-11.872, 4.976, -12.305], [-14.943, 2.047, -12.174], [-11.691, 1.744, -12.082], [-0.864, 0.975, -11.526], [-4.051, 1.27, -10.764], [-8.706, 4.687, -10.067], [-6.553, 3.022, -9.953], [-1.726, 2.942, -9.909], [-4.198, 4.485, -9.871], [-10.982, 3.154, -9.913], [-13.106, 4.799, -9.797], [-15.263, 3.224, -9.804], [-17.41, 4.905, -9.74], [-6.521, 1.504, -7.72], [-8.72, 6.126, -7.721], [-4.349, 6.061, -7.678], [-10.845, 1.592, -7.697], [-15.27, 1.608, -7.658], [-2.203, 1.553, -7.632], [-13.055, 0.102, -7.602], [0.017, 0.11, -7.511], [-10.925, 3.09, -5.463], [-6.555, 3.09, -5.463], [-2.185, 3.09, -5.463], [-15.295, 3.09, -5.463], [-13.11, 4.635, -5.463], [-8.74, 4.635, -5.463], [-4.37, 4.635, -5.463], [0.0, 4.635, -5.463], [-8.74, 0.0, -3.278], [-4.37, 0.0, -3.278], [0.0, 0.0, -3.278], [-13.11, 0.0, -3.278], [-10.925, 1.545, -3.278], [-6.555, 1.545, -3.278], [-2.185, 1.545, -3.278], [-15.295, 1.545, -3.278], [-6.555, 3.09, -1.092], [-2.185, 3.09, -1.092], [-15.295, 3.09, -1.092], [-10.925, 3.09, -1.092], [-8.74, 4.635, -1.092], [-4.37, 4.635, -1.092], [0.0, 4.635, -1.092], [-13.11, 4.635, -1.092], [-4.37, 0.0, 1.092], [0.0, 0.0, 1.092], [-13.11, 0.0, 1.092], [-8.74, 0.0, 1.092], [-6.555, 1.545, 1.092], [-2.185, 1.545, 1.092], [-15.295, 1.545, 1.092], [-10.925, 1.545, 1.092], [-2.185, 3.09, 3.278], [-15.295, 3.09, 3.278], [-10.925, 3.09, 3.278], [-6.555, 3.09, 3.278], [-4.37, 4.635, 3.278], [0.0, 4.635, 3.278], [-13.11, 4.635, 3.278], [-8.74, 4.635, 3.278], [0.0, 0.0, 5.463], [-13.11, 0.0, 5.463], [-8.74, 0.0, 5.463], [-4.37, 0.0, 5.463], [-2.185, 1.545, 5.463], [-15.295, 1.545, 5.463], [-10.925, 1.545, 5.463], [-6.555, 1.545, 5.463], [-15.154, 3.197, 7.44], [-0.016, 4.564, 7.531], [-10.923, 3.172, 7.641], [-2.291, 3.09, 7.648], [-6.554, 3.052, 7.78], [-4.399, 4.745, 7.783], [-13.054, 4.797, 7.78], [-8.695, 4.751, 7.885], [-0.438, 0.339, 9.269], [-15.506, 1.55, 9.508], [-11.156, 1.443, 9.665], [-2.489, 1.893, 10.012], [-14.985, 4.64, 10.233], [-2.989, 5.382, 10.312], [-6.621, 1.802, 10.287], [-8.948, 6.061, 10.517], [-5.967, 4.962, 10.693], [-0.34, 4.972, 11.497], [-9.333, 3.056, 11.416], [-12.547, 2.775, 11.676], [-14.499, 0.864, 11.94], [0.018, 1.966, 11.891], [-11.818, 5.735, 11.911], [-5.451, 2.113, 13.241], [-2.642, 4.984, 13.47], [-8.619, 5.508, 13.55], [-5.609, 5.292, 13.84], [-16.317, 5.692, 14.058], [-14.176, 2.714, 14.162], [-2.34, 1.894, 14.163], [-11.131, 3.712, 14.194], [-8.399, 2.358, 14.291], [-13.322, 5.807, 14.582], [-17.158, 2.749, 14.758], [-10.947, 0.886, 16.051], [-3.99, 0.595, 16.498], [-5.849, 3.688, 16.537], [-7.413, 0.626, 16.602], [-2.118, 3.698, 16.78], [-0.622, 0.675, 16.772], [-9.339, 3.952, 16.838], [-12.758, 3.868, 17.017], [-14.609, 0.865, 17.081], [-16.15, 3.995, 17.151], [-4.083, 4.86, 19.466], [-2.346, 1.738, 19.572], [-7.512, 4.819, 19.531], [-5.794, 1.746, 19.502], [-11.026, 4.97, 19.661], [-9.316, 1.716, 19.43], [-14.485, 4.925, 19.868], [-12.727, 1.845, 19.754], [-0.558, 4.932, 19.701], [-16.311, 1.832, 19.789], [-4.1, 0.701, 22.471], [-2.363, 3.832, 22.294], [-7.585, 0.627, 22.414], [-5.839, 3.796, 22.302], [-11.002, 0.654, 22.475], [-9.297, 3.698, 22.312], [-14.473, 0.819, 22.572], [-12.722, 3.825, 22.606], [-0.562, 0.712, 22.439], [-16.27, 3.866, 22.513]]}}], "notes_on_the_results": {"notes": ["in all of its cells the two crystals have mixed, so the interface isn't abrupt: the barrier there is that of the mixed layer found, and not of the contact's own crystal and face, and the interface energy includes the heat of that reaction, as far as this thin cell and short search let it go", "the search could add or remove atoms at the chemical potentials given, as if from a reservoir, and the interface energy includes what that gained; had the two crystals been their only source, with pure elements left over, the same cells would give −1.38 J/m², or less if those elements reacted in turn", "the learned potential has this contact's own cell up to 4% from r²SCAN's, so its choice of cells, and the strain energy that the interface energy rests on, are less sure"]}, "run_times": ["structure search with the learned potential PET-MAD, 3 runs (112 to 162 atoms): 543 to 1,206 s each on 16 vCPUs (AMD EPYC).", "r²SCAN relaxation in our DFT code, 2 runs (112 to 162 atoms): 422 to 482 s each on 16 vCPUs (Intel Xeon).", "r²SCAN single point in our DFT code (112 atoms): 864 s on 16 vCPUs (AMD EPYC).", "r²SCAN single point in our DFT code (162 atoms): 268 s on 60 vCPUs (AMD EPYC)."]}